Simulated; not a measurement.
{"formula": "MgIn6Bi2", "space_group": "C2/c", "property": "orbital make-up of the electronic states", "method": {"name": "r²SCAN+rVV10, with Löwdin's projections of the states", "program": "our DFT code", "known_error": "In our tests on 61 crystals, our DFT code and VASP agreed within 0.05 eV on a centre and 1 point on a share nine times in ten, but another choice of orbitals often changes a share by 10 to 60% of itself, and typically moves a centre by 0.1 eV, or by 0.3 for an early metal's d and 0.7 for a metal's p."}, "notes": ["Our DFT code projects the states on free atoms' orbitals, made orthogonal by Löwdin's method, and our own script averages over energy, so counts and shares are approximate.", "A shell's centre is the mean energy of the middle 80% of its filled states, over all its element's atoms, and its marks are the means around their 10% and 90% points. Its count includes its share of the bonds, so a formally empty shell has one too.", "Energies are from the Fermi level, and states are counted down to −17 eV. A shell may have gaps between its marks, so its centre is a mean and needn't be a level. Weight in a distant band can pull a mark far out, and the centre too.", "Densities of states are of both spins, and are converged to about 5%, except beside narrow peaks and in dips. Those at the Fermi level are averaged over about 0.1 eV, so beside a steep edge they take in its tail.", "The rest of the states lies in shells that aren't named, such as most elements' outer s, or in no orbital, as between the atoms. Most metals' empty p shells aren't projected on, so their neighbours' counts and shares take in part of that weight.", "These states are calculated without spin–orbit coupling, which would split Bi 6p and In 5p."], "caution": "The crystal's structure or ground state is in some doubt; see the notes after the results.", "structure": {"cell": {"a": 12.698, "b": 11.63, "c": 8.608, "beta": 129.79}, "sites": [["Mg", "4e", 0, 0.2247, 0.25], ["In", "8f", 0.0401, 0.3842, 0.971], ["In", "8f", 0.0874, 0.1025, 0.6613], ["In", "8f", 0.225, 0.1668, 0.1247], ["Bi", "8f", 0.2316, 0.4084, 0.4782]], "relaxed_in": "r²SCAN+rVV10", "starting_structure": "a calculated one from the Alexandria database"}, "values": {"filled_shells": {"In 5s": {"electrons_per_atom": 1.3, "centre_eV": -4.69, "lower_mark_eV": -8.0, "upper_mark_eV": -1.1}, "In 5p": {"electrons_per_atom": 1.8, "centre_eV": -3.54, "lower_mark_eV": null, "upper_mark_eV": -0.6}, "Bi 6s": {"electrons_per_atom": 1.8, "centre_eV": -10.76, "lower_mark_eV": -11.9, "upper_mark_eV": -4.7}, "Bi 6p": {"electrons_per_atom": 3.4, "centre_eV": -2.68, "lower_mark_eV": -6.1, "upper_mark_eV": -0.6}}, "states_at_the_fermi_level_per_eV_per_atom": 0.41, "mean_states_per_eV_per_atom_in_ranges_from_the_fermi_level": {"−1.5 to 0 eV": 0.46, "−0.3 to 0 eV": 0.43, "0 to 0.3 eV": 0.4, "0 to 1.5 eV": 0.45}, "shares_at_the_fermi_level_percent": {"In 5p": 50, "Bi 6p": 24, "In 5s": 18, "Bi 6s": 2, "the rest": 6}, "states_at_the_fermi_level_per_eV_per_atom_of_its_element": {"In 5s": 0.11, "In 5p": 0.31, "Bi 6s": 0.043, "Bi 6p": 0.44}}, "ground_state": {"method": "r²SCAN+rVV10", "program": "our DFT code", "energy_above_hull_meV_per_atom": 65, "magnetic_order": "none"}, "notes_on_the_results": {"notes": ["Part of In 5p lies far down, among the s bands, which pull its lower mark down to −9.0 eV, so that isn't given as a value.", "Within 1.5 eV of the Fermi level the density of states, per eV and atom and averaged over about 0.1 eV, is highest (0.49) at the upper end of that range. Within 1.5 eV of the Fermi level it is lowest (0.40) at +0.05 eV.", "The remaining notes are on the crystal's structure and ground state.", "The crystal's relaxation moved far from the starting structure."]}, "run_times": {"this_property": ["Our DFT code, r²SCAN+rVV10 single point with density of states (18 atoms, 150 k-points, 810-point k-mesh for the density of states): 2.4 min on 16 vCPUs (Intel Xeon)."]}}